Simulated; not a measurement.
{"title": "On α-AlF₃(01-12) at its fivefold site, one Al atom takes 1 CF₃COO in exchange for the surface's halide", "sort": "ligand exchange", "process": "A model of a step in thermal atomic layer etching. Materials and reagents are varied systematically, so this pair needn't be a known or workable etch.", "surface": "α-AlF₃(01-12) at its fivefold site. The reacting atom is one of the top Al atoms, chosen for its low coordination. It starts with 5 F as neighbours, of which no F is terminal.", "notation": "Each energy is that of its equation's right side less the left, so it's negative where energy is released. What isn't in square brackets is a gas.", "series": [{"series": "On fluorides and fluorinated surfaces, a metal atom takes 1 CF₃COO in exchange for the surface's halide", "what_changes": "the surface", "here": "α-AlF₃(01-12) at its fivefold site"}, {"series": "On surfaces of AlF₃, a metal atom takes 1 CF₃COO in exchange for the surface's halide", "what_changes": "the face or the site", "here": "α-AlF₃(01-12) at its fivefold site"}, {"series": "On α-AlF₃(01-12) at its fivefold site, one Al atom takes 1 of an anionic ligand in exchange for the surface's halide", "what_changes": "the ligand", "here": "CF₃COO"}, {"series": "On α-AlF₃(01-12) at its fivefold site, one Al atom takes one CF₃COO after another", "what_changes": "their number", "here": 1}], "method": {"slab": "The slab was cut from the crystal, at r²SCAN+rVV10's lattice, as a stoichiometric and nonpolar one whose ending the learned potential PET-MAD chose. Both its sides were relaxed in r²SCAN+rVV10 before its lowest atoms were held. For this record DFT relaxed all but the 56 held atoms of the slab's 192 (Al₄₈F₁₄₄), in a periodic cell of 13.87 by 13.87 Å at 88° (1.92 nm²) that is 30 Å high.", "dft": "Plane-wave PAW DFT in our DFT code, with a cutoff of 570 eV (around which the plane waves fade out), the Γ point alone, Gaussian smearing of 0.02 eV and a dipole correction. Each gas is one molecule in a box, at the same cutoff. Structures were converged on r²SCAN+rVV10's own forces, to 0.03 eV/Å unless a doubt says otherwise, by our optimiser, in which a learned potential only chooses the next point. Each energy is then a single point with a search for lower electronic states, magnetic ones included. The values in HSE06-D3(BJ), rev-vdW-DF2, RPBE and ωB97M-V are such single points on r²SCAN+rVV10's structures, and not those methods' own minima or saddles. RPBE has no dispersion term, so can put a state that dispersion binds, as it does a large adsorbed molecule, far too high.", "search": "Each changed surface was searched with the potential PET-MAD-S 1.6, learned from r²SCAN without spin, with D3(BJ) added, in 144 to 576 relaxations from random starts, short hot dynamics, ligands placed anew and hops of anions. Only forms in which every ligand is whole and bonded to the reacting atom, and no other metal atom has moved by over 1.6 Å, were counted. Those counts include a deeper search, from new starts and with more moves of anions, for the surface without its Al atom and 3 F. The vacancy was also searched without the limit on moves. More starts were then made from these states' forms and their relatives' (with other ligands, or more or fewer, on this slab or a like one), and most were first relaxed and ranked with a second learned potential. Such a start led DFT to the given form of [the surface without its Al atom and 3 F, with its other metal atoms free to change sites]. This record's counts and times leave out that ranking, and the starts that weren't kept. Molecules' shapes and spins were searched with the learned potential OrbMol-v2. DFT relaxed the lowest one or few of each, and its own lowest is given. A lower form may exist.", "crystal": "The bulk crystal is AlF₃ in the space group R-3c, relaxed in r²SCAN+rVV10, with a 5×5×5 mesh of k-points."}, "known_errors": ["This sort missed our check against the temperatures at which chlorosilanes and TiCl₄ begin to etch fluoride powders, which tests only an order. Over 17 cases, the energy of an atom's whole removal from one flat face in r²SCAN+rVV10 put 28 of 38 like pairs (74%) in the measured order, where the mark was 75% and chance gives 50%. Those cases rest on seven slabs, and no other ligand or sort of surface was tested.", "A search with twice the effort and another seed led DFT to a form of one of the changed surfaces over 0.1 eV lower in 11 of 46 repeated cases (by up to 1.33 eV). Those repeats were made without any deeper search. On halides, slabs with 1.5 to 2.1 times the atoms changed 12 cases' energies by 0.076 eV on average (2.1% of their mean size), and by at most 0.22. VASP, on the same structures and where it found the same total moments, changed 26 cases' energies by 0.035 eV on average (1.3% of their mean size), and by at most 0.18. A finer k-mesh changed 24 cases' energies by 0.007 eV on average (0.2% of their mean size), and by at most 0.08.", "With two or more ligands on the atom, one search alone can miss a far lower form. ", "Molecules and crystals passed our check of the changes between like cases, against measured or tabulated enthalpies, which include the vibrations that these energies lack. r²SCAN+rVV10's mean errors, with their shares of the enthalpies' mean size, were 0.17 eV (5%) for 19 sublimations of halides, 0.10 eV (9%) for 13 gaseous dimers and adducts, 0.31 eV (33%) for 9 gas reactions that each exchange two to four F for Cl (half of it from InF₃ alone) and 0.33 eV (35%) for 4 reactions that form gaseous acetylacetonates. In the first two groups its values mostly lie above the enthalpies. On r²SCAN+rVV10's structures the four shares were 4, 8, 50 and 52% in HSE06-D3(BJ); 11, 10, 39 and 46% in rev-vdW-DF2; 43, 42, 41 and 53% in RPBE; 4, 5, 35 and 24% in ωB97M-V.", "Energies are electronic ones, extrapolated to no smearing, with no zero-point, thermal or entropy terms and no spin–orbit coupling. They hold for this slab and coverage, and the slab's size wasn't varied for this case.", "These are differences between minima. No barrier was calculated, nor any decomposition of the ligands, and each gas is the one written molecule, though some would condense or form larger ones."], "values": [{"quantity": "energy to take up the last ligand from its acid", "definition": "[the starting surface] + CF₃COOH → [the surface with 1 CF₃COO on its Al atom and 1 F fewer] + HF", "eV": {"r²SCAN+rVV10": -1.06, "HSE06-D3(BJ)": -1.0, "rev-vdW-DF2": -0.91, "RPBE": -0.36, "ωB97M-V": -1.07}, "agreement": "The 4 methods with dispersion agree on the sign, and span 0.16 eV, or 15% of r²SCAN+rVV10's value. RPBE, without dispersion, has the same sign as r²SCAN+rVV10."}, {"quantity": "energy for the atom to leave with its ligands", "definition": "[the surface with 1 CF₃COO on its Al atom and 1 F fewer] → [the surface without its Al atom and 3 F] + AlF₂(CF₃COO)", "eV": {"r²SCAN+rVV10": 6.52, "HSE06-D3(BJ)": 6.0, "rev-vdW-DF2": 5.51, "RPBE": 3.53, "ωB97M-V": 6.33}, "agreement": "The 4 methods with dispersion agree on the sign, and span 1.01 eV, or 15% of r²SCAN+rVV10's value. RPBE, without dispersion, has the same sign as r²SCAN+rVV10."}, {"quantity": "energy for the atom to leave as its plain halide", "definition": "[the starting surface] → [the surface without its Al atom and 3 F] + AlF₃", "eV": {"r²SCAN+rVV10": 5.7, "HSE06-D3(BJ)": 5.23, "rev-vdW-DF2": 4.76, "RPBE": 3.24, "ωB97M-V": 5.46}, "agreement": "The 4 methods with dispersion agree on the sign, and span 0.94 eV, or 16% of r²SCAN+rVV10's value. RPBE, without dispersion, has the same sign as r²SCAN+rVV10."}, {"quantity": "energy of the whole removal from this site", "definition": "[the starting surface] + CF₃COOH → [the surface without its Al atom and 3 F] + AlF₂(CF₃COO) + HF", "eV": {"r²SCAN+rVV10": 5.46, "HSE06-D3(BJ)": 5.0, "rev-vdW-DF2": 4.6, "RPBE": 3.16, "ωB97M-V": 5.25}, "agreement": "The 4 methods with dispersion agree on the sign, and span 0.86 eV, or 16% of r²SCAN+rVV10's value. RPBE, without dispersion, has the same sign as r²SCAN+rVV10."}, {"quantity": "energy of the vacancy's healing", "definition": "[the surface without its Al atom and 3 F] → [the surface without its Al atom and 3 F, with its other metal atoms free to change sites]", "eV": {"r²SCAN+rVV10": -0.71, "HSE06-D3(BJ)": -0.54, "rev-vdW-DF2": -0.72, "RPBE": -0.78, "ωB97M-V": -0.74}, "agreement": "The 4 methods with dispersion agree on the sign, and span 0.20 eV, or 28% of r²SCAN+rVV10's value. RPBE, without dispersion, has the same sign as r²SCAN+rVV10."}, {"quantity": "energy of the whole removal from the bulk crystal", "definition": "[one Al atom's share of the bulk crystal] + CF₃COOH → AlF₂(CF₃COO) + HF", "eV": {"r²SCAN+rVV10": 3.19, "HSE06-D3(BJ)": 2.91, "rev-vdW-DF2": 2.68, "RPBE": 1.74, "ωB97M-V": 3.05}, "agreement": "The 4 methods with dispersion agree on the sign, and span 0.51 eV, or 16% of r²SCAN+rVV10's value. RPBE, without dispersion, has the same sign as r²SCAN+rVV10."}], "notes": ["The energies of leaving and removal are to the vacancy at the atom's own site. Adding the energy of healing gives them once its neighbours have moved."], "states": {"about": "All of these are r²SCAN+rVV10's, unless a key names another method. An atom's number is its place in the cell, and a bonded neighbour is any atom within about 1.3 times the sum of the covalent radii. A slab's gap and edges are those of the whole thin slab at its k-points, surface states and underside included, so they aren't the material's own. Where a molecule has no bound empty level, its LUMO is a state of its box. The dipole is the whole cell's, and is positive where its positive end is on top. Numbers differ from state to state. Positions are those of the reacting atom, its ligands and their bonded neighbours, or of the atoms around a vacancy, with the vacuum along +z.", "each": [{"state": "the starting surface", "formula": "Al₄₈F₁₄₄", "bonded_neighbours_Å": {"Al16": "F102 1.73, F103 1.75, F101 1.76, F100 1.76, F104 1.76"}, "bonds_that_tie_it_to_the_surface_Å": {"Al16": [1.73, 1.75, 1.76, 1.76, 1.76]}, "bader_charges_e": {"Al16": 2.66}, "gap_eV": {"r²SCAN+rVV10": 6.76, "HSE06-D3(BJ)": 8.2}, "band_edges_from_the_vacuum_eV": {"r²SCAN+rVV10": {"highest_filled": -10.18, "lowest_empty": -3.42}, "HSE06-D3(BJ)": {"highest_filled": -11.37, "lowest_empty": -3.17}}, "dipole_e_Å": 0.0, "positions_Å": "Al16 10.92 3.88 14.53; F100 12.66 4.09 14.42; F101 10.80 5.52 15.13; F102 10.51 4.20 12.88; F103 9.29 3.56 15.10; F104 11.20 2.14 14.41"}, {"state": "the surface with 1 CF₃COO on its Al atom and 1 F fewer", "formula": "Al₄₈C₂O₂F₁₄₆", "bonded_neighbours_Å": {"Al16": "F101 1.79, F100 1.79, F103 1.79, F102 1.82, F104 1.84, O198 1.87"}, "bonds_that_tie_it_to_the_surface_Å": {"Al16": [1.79, 1.79, 1.79, 1.82, 1.84]}, "ligands'_bonds_to_metal_atoms_Å": ["CF₃COO: O192–Al18 1.84, O198–Al16 1.87"], "rise_from_its_starting_place_Å": 0.17, "bader_charges_e": {"Al16": 2.66, "O192": -1.34, "O198": -1.31, "sum over the ligands": -0.85}, "gap_eV": {"r²SCAN+rVV10": 6.11, "HSE06-D3(BJ)": 7.69}, "band_edges_from_the_vacuum_eV": {"r²SCAN+rVV10": {"highest_filled": -9.82, "lowest_empty": -3.71}, "HSE06-D3(BJ)": {"highest_filled": -10.93, "lowest_empty": -3.24}}, "dipole_e_Å": 0.3, "positions_Å": "Al16 10.98 3.80 14.70; Al18 10.87 0.41 14.80; F100 12.72 4.08 14.36; F101 10.79 5.53 15.10; F102 10.59 4.16 12.96; F103 9.25 3.49 14.97; F104 11.21 2.05 14.18; O192 10.76 1.04 16.52; C193 11.08 2.15 17.03; C194 11.27 2.12 18.56; F195 10.23 1.51 19.13; F196 12.37 1.40 18.83; F197 11.40 3.33 19.07; O198 11.29 3.24 16.46"}, {"state": "CF₃COOH", "formula": "C₂HO₂F₃", "bonded_neighbours_Å": {"H1": "O2 0.97"}, "bader_charges_e": {"H1": 0.61, "O8": -1.18}}, {"state": "HF", "formula": "HF", "bonded_neighbours_Å": {"H1": "F2 0.92"}, "bader_charges_e": {"H1": 0.72, "F2": -0.72}}, {"state": "the surface without its Al atom and 3 F", "formula": "Al₄₇F₁₄₁", "other_starts_relaxed_by_dft_lie_higher_by_eV": [0.11, 0.18, 0.31], "bonded_neighbours_Å": {"F100": "Al14 1.70", "F101": "Al17 1.64", "Al35": "F176 1.64, F146 1.74, F91 1.78, F103 1.85, F141 1.87", "Al15": "F174 1.64, F98 1.77, F97 1.80, F99 1.82, F137 1.84", "Al17": "F101 1.64, F60 1.76, F114 1.81, F64 1.83, F102 1.83", "Al44": "F179 1.64, F171 1.72, F166 1.77, F167 1.85, F172 1.88", "F99": "Al43 1.78, Al15 1.82", "Al43": "F170 1.73, F168 1.75, F172 1.76, F169 1.77, F99 1.78"}, "gap_eV": {"r²SCAN+rVV10": 6.02, "HSE06-D3(BJ)": 7.42}, "dipole_e_Å": 0.46, "positions_Å": "Al15 11.12 7.30 14.75; Al17 10.87 0.34 14.80; Al35 7.53 3.87 14.70; Al43 14.56 7.33 14.50; Al44 14.53 3.80 14.86; F99 12.89 7.02 15.03; F100 10.51 4.28 12.85; F101 11.01 1.89 15.33"}, {"state": "AlF₂(CF₃COO)", "formula": "AlC₂O₂F₅", "bonded_neighbours_Å": {"Al1": "F2 1.63, F3 1.63, O10 1.89, O4 1.89, C5 2.19"}, "bader_charges_e": {"Al1": 2.59, "F2": -0.87, "F3": -0.87, "O4": -1.29, "O10": -1.3}, "homo_lumo_gap_eV": {"r²SCAN+rVV10": 6.34, "HSE06-D3(BJ)": 7.75}, "positions_Å": "Al1 7.69 8.94 8.23; F2 6.38 8.87 7.25; F3 7.65 9.66 9.69; O4 9.30 9.24 7.29; C5 9.56 8.03 7.55; C6 10.87 7.37 7.08; F7 11.62 8.23 6.40; F8 10.59 6.33 6.31; F9 11.55 6.95 8.15; O10 8.72 7.36 8.20"}, {"state": "AlF₃", "formula": "AlF₃", "bonded_neighbours_Å": {"Al1": "F4 1.63, F3 1.63, F2 1.63"}, "bader_charges_e": {"Al1": 2.6, "F4": -0.87}}, {"state": "the surface without its Al atom and 3 F, with its other metal atoms free to change sites", "formula": "Al₄₇F₁₄₁", "other_starts_relaxed_by_dft_lie_higher_by_eV": [0.34, 0.46, 0.76, 0.89], "bonded_neighbours_Å": {"Al44": "F101 1.77, F100 1.78, F99 1.81, F91 1.90, F102 1.93, F142 1.97", "F102": "Al17 1.89, Al44 1.93", "F99": "Al44 1.81, Al15 1.90", "F100": "Al44 1.78, Al14 1.80", "F101": "Al44 1.77, Al35 1.84", "Al35": "F177 1.63, F175 1.81, F104 1.82, F178 1.83, F101 1.84", "Al16": "F136 1.76, F149 1.78, F105 1.80, F178 1.82, F104 1.82, F103 1.83", "Al33": "F171 1.63, F148 1.77, F147 1.80, F172 1.81, F166 1.89"}, "gap_eV": {"r²SCAN+rVV10": 6.68, "HSE06-D3(BJ)": 8.1}, "dipole_e_Å": 0.27}]}, "run_times": ["r²SCAN+rVV10 relaxation in our DFT code, with the learned potential PET-MAD choosing the steps, 11 runs (188 to 198 atoms): 57 to 437 s each on 16 vCPUs (AMD EPYC, AMD EPYC 9755, Intel Xeon, Intel Xeon 6975P-C).", "r²SCAN+rVV10 single point in our DFT code, with a search for lower electronic states, 11 runs (188 to 198 atoms): 75 to 232 s each on 16 vCPUs (AMD EPYC, AMD EPYC 9755, Intel Xeon 6975P-C).", "search for low forms with the learned potential PET-MAD and D3(BJ), 3 runs (188 to 198 atoms): 2,439 to 7,490 s each on 16 vCPUs (AMD EPYC, Intel Xeon).", "search for low forms with the learned potential PET-MAD and D3(BJ), 3 runs (188 to 192 atoms): 2,976 to 3,801 s each on 32 vCPUs (AMD EPYC).", "rev-vdW-DF2 single point in our DFT code, with a search for lower electronic states, 4 runs (188 to 198 atoms): 57 to 162 s each on 16 vCPUs (AMD EPYC, AMD EPYC 9755, Intel Xeon).", "RPBE single point in our DFT code, with a search for lower electronic states, 4 runs (188 to 198 atoms): 40 to 121 s each on 16 vCPUs (AMD EPYC, AMD EPYC 9755, Intel Xeon 6975P-C).", "HSE06-D3(BJ) single point in our DFT code, with a search for lower electronic states, 2 runs (188 to 192 atoms): 16 to 24 s each on one H200.", "ωB97M-V single point in our DFT code, with a search for lower electronic states, 2 runs (188 to 192 atoms): 45 to 52 s each on one H200.", "HSE06-D3(BJ) single point in our DFT code, with a search for lower electronic states (198 atoms): 890 s on 16 vCPUs (AMD EPYC 9755).", "ωB97M-V single point in our DFT code, with a search for lower electronic states (198 atoms): 2,141 s on 16 vCPUs (AMD EPYC).", "search for a molecule's low forms with the learned potential OrbMol-v2, 4 runs (2 to 10 atoms): 16 to 25 s each on 8 vCPUs (AMD EPYC).", "r²SCAN+rVV10 relaxation of a molecule in our DFT code, with the learned potential OrbMol-v2 choosing the steps, 4 runs (2 to 10 atoms): 12 to 46 s each on 16 vCPUs (AMD EPYC, Intel Xeon).", "r²SCAN+rVV10 single point of a molecule in our DFT code, with a search for lower electronic states, 4 runs (2 to 10 atoms): 29 to 45 s each on 8 vCPUs (AMD EPYC).", "rev-vdW-DF2 single point of a molecule in our DFT code, with a search for lower electronic states, 4 runs (2 to 10 atoms): 18 to 60 s each on 8 vCPUs (AMD EPYC, Intel Xeon).", "RPBE single point of a molecule in our DFT code, with a search for lower electronic states, 4 runs (2 to 10 atoms): 9 to 91 s each on 8 vCPUs (AMD EPYC, Intel Xeon).", "HSE06-D3(BJ) single point of a molecule in our DFT code, with a search for lower electronic states (8 atoms): 15 s on one H200.", "ωB97M-V single point of a molecule in our DFT code, with a search for lower electronic states (8 atoms): 19 s on one H200.", "HSE06-D3(BJ) single point of a molecule in our DFT code, with a search for lower electronic states, 2 runs (2 to 4 atoms): 19 to 20 s each on 8 vCPUs (AMD EPYC).", "ωB97M-V single point of a molecule in our DFT code, with a search for lower electronic states, 2 runs (2 to 4 atoms): 63 to 66 s each on 8 vCPUs (AMD EPYC).", "HSE06-D3(BJ) single point of a molecule in our DFT code, with a search for lower electronic states (10 atoms): 50 s on 16 vCPUs (Intel Xeon 6975P-C).", "ωB97M-V single point of a molecule in our DFT code, with a search for lower electronic states (10 atoms): 99 s on 16 vCPUs (Intel Xeon).", "HSE06-D3(BJ) single point in our DFT code, with a search for lower electronic states (188 atoms): 29 s on one H100.", "ωB97M-V single point in our DFT code, with a search for lower electronic states (188 atoms): 46 s on one H100.", "r²SCAN+rVV10 single point of the bulk crystal in our DFT code, with a search for lower electronic states (8 atoms): 4 s on 16 vCPUs (AMD EPYC).", "rev-vdW-DF2 single point of the bulk crystal in our DFT code, with a search for lower electronic states (8 atoms): 4 s on 16 vCPUs (AMD EPYC).", "RPBE single point of the bulk crystal in our DFT code, with a search for lower electronic states (8 atoms): 3 s on 16 vCPUs (AMD EPYC).", "HSE06-D3(BJ) single point of the bulk crystal in our DFT code, with a search for lower electronic states (8 atoms): 42 s on 16 vCPUs (AMD EPYC).", "ωB97M-V single point of the bulk crystal in our DFT code, with a search for lower electronic states (8 atoms): 23 s on one H200."]}